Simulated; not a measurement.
{"formula": "Na2CuHgBr6", "space_group": "P1", "property": "magnetic ground state among collinear orders", "method": {"name": "r²SCAN+U+rVV10 (U = 3 eV on Cu)", "program": "dft", "known_error": "It can choose the wrong order, or give one to a crystal that really has none, and on three antiferromagnets of divalent Cu in our tests, r²SCAN with a U made the strongest coupling 1.3 to 1.9 times the measured one. Its competing phases and elements may have used any of our builds. Put on one zero, their energies agreed within 0.13 meV per atom in nine of ten, but about one magnetic run in fifty ended in another state."}, "notes": ["The moments are spins alone, and a site's is that within a sphere whose radius is about 0.4 of its atom's shortest bond.", "A label such as Br1 counts that element's sites, in the structure's order.", "The values with spin–orbit coupling rest on a further run, with no atom moved and the spins started along c. All the others leave it out.", "In our tests on five chlorides and bromides, the gap in r²SCAN with a U was up to 1.5 eV too narrow."], "caution": "Some of these results are doubtful; see the notes after them.", "values": {"magnetic_order": "antiferromagnetic", "kind_of_order_is_decided_in_this_method": true, "net_moment_μB_per_formula_unit": 0.0, "site_moments_μB": {"Cu": [0.47, -0.47], "Br1": [0.08, -0.08], "Br3": [0.08, -0.08], "Br4": [0.08, -0.08], "Br6": [0.08, -0.08]}, "with_spin_orbit": {"sizes_of_spin_moments_μB": {"Cu": 0.46}}, "without_it_on_the_same_k_points": {"sizes_of_spin_moments_μB": {"Cu": 0.47}}, "list_of_orders": [{"order": "the ground state's order (spins opposed in all of the Cu–Cu pairs at 6.84 Å, none at 7.10 Å and none at 7.30 Å)", "energy_meV_per_magnetic_atom": -1.7}, {"order": "spins opposed in none of the Cu–Cu pairs at 6.84 Å, all at 7.10 Å and none at 7.30 Å", "energy_meV_per_magnetic_atom": -1.6}, {"order": "spins opposed in all of the Cu–Cu pairs at 6.84 Å, all at 7.10 Å and all at 7.30 Å", "energy_meV_per_magnetic_atom": -1.4}, {"order": "spins opposed in none of the Cu–Cu pairs at 6.84 Å, none at 7.10 Å and all at 7.30 Å", "energy_meV_per_magnetic_atom": -1.3}, {"order": "parallel spins", "energy_meV_per_magnetic_atom": 0}]}, "structure": {"cell": {"a": 6.845, "b": 7.101, "c": 7.303, "alpha": 67.04, "beta": 64.49, "gamma": 64.53}, "sites": [["Na", "1a", 0, 0, 0], ["Na", "1a", 0.4579, 0.5271, 0.5273], ["Cu", "1a", 0.6723, 0.6806, 0.9511], ["Hg", "1a", 0.1819, 0.2007, 0.4248], ["Br", "1a", 0.3119, 0.6016, 0.1703], ["Br", "1a", 0.407, 0.0962, 0.6681], ["Br", "1a", 0.5852, 0.8982, 0.1855], ["Br", "1a", 0.7614, 0.4358, 0.7479], ["Br", "1a", 0.9143, 0.2946, 0.2284], ["Br", "1a", 1.0073, 0.7936, 0.7197]], "relaxed_in": "r²SCAN+U+rVV10 (U = 3 eV on Cu)", "starting_structure": "a calculated one from the Alexandria database"}, "ground_state": {"method": "r²SCAN+U+rVV10", "program": "dft", "energy_above_hull_meV_per_atom": 53}, "notes_on_the_results": {"notes": ["By their coarse meshes of k-points, the list's energies can be several meV off.", "Spins are opposed in all of the Cu–Cu pairs at 6.84 Å and in none at 7.10 Å. The spins form alternating (100) layers, 5.9 Å apart. With its spins parallel, the net moment is 1.00 μB per formula unit, which counts the spin outside the spheres too.", "This is the lowest state found from nine collinear starts. The list's distances and energies, per Cu, are from rougher runs with fewer k-points, on the structure relaxed from parallel spins. With the full k-points, and relaxed only where that promised a gain, this state lies 1.5 meV per Cu below parallel spins. Relaxing this order promised next to no gain, so its structure is the one to which the parallel start relaxed. The list leaves out further states, from +0.4 up.", "The electrons with a U may settle in several states, and this is the lowest that a search found in this cell."]}}